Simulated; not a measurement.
{"material": "amorphous La₀.₈Si₀.₂O₀.₉₇N₀.₄₂ on Si", "family": "amorphous insulators on silicon, germanium and other cubic channels", "design": {"channel": "Si", "host": "La", "guest": "Si", "share": 0.2, "nitrogen": 0.3}, "what": "one periodic stack of amorphous La₀.₈Si₀.₂O₀.₉₇N₀.₄₂ and Si(001), with two interfaces", "formula": "La37N23O55Si97", "method": "A stack is periodic, with two abrupt interfaces on Si(001), and has no native oxide, interlayer, hydrogen or fixed charge. The insulator has just enough extra anions to take the electrons of the faces' cut bonds. The insulator was melted and quenched between the faces by the learned potential PET-MAD, with every mass set to 25 u, under restraints that keep the channel whole, its back bonds free of anions, the anions apart and the film unpolarised. Then r²SCAN relaxed it for up to about eight steps at one k-point, with the channel's inner planes held, and lined up the two sides by the potentials at their atoms. The insulator's edges are medians over 6 cells of the glass alone, which PET-MAD quenched and r²SCAN relaxed. They are from PBE0 with 1/ε∞ of exact exchange, in one snapshot of PET-MAD's zero-point and 300 K vibrations. The channel's edges are HSE06's at r²SCAN's lattice, with the valence edge raised as spin–orbit coupling raises r²SCAN's. The code is our DFT code, but for the channel's lattice and spin–orbit shift and the glass's ε∞, which are VASP's.", "check_against_measurements": {"summary": "This method failed its check, against internal photoemission from one group on 12 channels and photoemission from seven groups on silicon. Between channels, a change in the insulator's conduction edge over the channel's valence edge was 0.68 eV off (root mean square), where 0.5 was allowed and predicting no change gives 0.70. A change of insulator was 0.69 eV off for electrons, against 0.64, and 0.87 for holes, against 0.92. Without silica, both were about twice as far off as predicting no change. Against internal photoemission, the conduction edges of insulators other than silica lay 0.5 eV too low on silicon, on average, and 0.5 eV too high on germanium. Barriers for holes were 0.7 eV too high on average, and Al₂O₃'s and HfO₂'s on silicon 0.9 to 2.3 eV too high. Nine of the alloy channels weren't compared, SiGe among them. The channel's gap, which the barrier for electrons subtracts, is unchecked, as are the density, the permittivity and the bonds.", "properties": {}}, "caveats": ["The potential feels no long-range field, and it sets where the ions near the interface end up, and so the interface's dipole. Melting eight pairs again in r²SCAN moved their mean barriers by up to 0.7 eV, and the standard errors leave that out.", "A stack has a gap if r²SCAN gives it over 0.3 eV at its one k-point. The others are averaged in, and the mean is unsound if they are the majority.", "By our own rule, a cell is partly crystallised if its cations' strongest Bragg peak is over half a perfect crystal's. Glassy ones have 0.15 to 0.4 of it, and some lie between.", "The hybrid's gaps of these glasses can miss those of real films by about 2 eV either way. Silica's is 9.9 eV against a measured 8.9 (Afanas'ev and Stesmans, 2000)."], "against_photoemission": "This very pair wasn't compared. In the check's AlLaO₃ on Si, the insulator's conduction edge over the channel's valence edge is within 0.1 eV of one group's measured value, and the barrier for holes is 0.36 eV above what follows from that group's gap of the insulator. In the check's LaLuO₃ on Si, the insulator's conduction edge over the channel's valence edge is 0.12 eV below one group's measured value, and the barrier for holes is 0.21 eV above what follows from that group's gap of the insulator. In the check's LaScO₃ on Si, the insulator's conduction edge over the channel's valence edge is 0.18 eV below one group's measured value, and the barrier for holes is within 0.1 eV of what follows from that group's gap of the insulator. Nitrogen moves the valence edge, and this design may miss by another amount.", "this_stack": {"electron_barrier_ev": null, "hole_barrier_ev": null, "r2scan_gap_at_one_k_point_ev": 0.118}, "mean_of_all_stacks": {"electron_barrier_ev": null, "hole_barrier_ev": null, "percent_with_a_gap": 30.0}, "partly_crystallised": false, "strongest_bragg_peak_of_the_cations": 0.257, "mean_atom_of_the_channel_faces": {"bonds_to_insulator_anions": 1.812, "bonds_to_insulator_cations": 0.062, "bonds_along_the_face": 0.125, "share_with_under_four_bonds": 0.062}, "largest_force_left_ev_angstrom": 0.256, "quench_ps": 13.8, "structure_from_learned_potential": {"lattice_angstrom": [[10.88, 0.0, 0.0], [0.0, 10.88, 0.0], [0.0, 0.0, 32.728]], "sites_fractional": [["Si", 0.9776, 0.9805, 0.4099], ["Si", 0.2711, 0.2643, 0.4147], ["Si", 0.0143, 0.5143, 0.423], ["Si", 0.2252, 0.7101, 0.4258], ["Si", 0.5205, 0.0288, 0.4144], ["Si", 0.7285, 0.2277, 0.4157], ["Si", 0.4704, 0.4774, 0.4169], ["Si", 0.7762, 0.7677, 0.4189], ["Si", 0.1193, 0.3741, 0.3768], ["Si", 0.3754, 0.1257, 0.3722], ["Si", 0.129, 0.8624, 0.377], ["Si", 0.3656, 0.6224, 0.3761], ["Si", 0.6209, 0.3744, 0.3754], ["Si", 0.8682, 0.1245, 0.3716], ["Si", 0.623, 0.8699, 0.3767], ["Si", 0.8801, 0.6226, 0.3759], ["Si", 0.999, 0.251, 0.3329], ["Si", 0.2476, 0.9944, 0.3338], ["Si", 0.0005, 0.7487, 0.333], ["Si", 0.246, 0.4964, 0.3334], ["Si", 0.501, 0.2513, 0.3317], ["Si", 0.7439, 0.9957, 0.3322], ["Si", 0.495, 0.7475, 0.3345], ["Si", 0.7502, 0.5, 0.3342], ["Si", 0.125, 0.125, 0.2909], ["Si", 0.375, 0.375, 0.2909], ["Si", 0.125, 0.625, 0.2909], ["Si", 0.375, 0.875, 0.2909], ["Si", 0.625, 0.125, 0.2909], ["Si", 0.875, 0.375, 0.2909], ["Si", 0.625, 0.625, 0.2909], ["Si", 0.875, 0.875, 0.2909], ["Si", 0.0, 0.0, 0.2493], ["Si", 0.25, 0.25, 0.2493], ["Si", 0.0, 0.5, 0.2493], ["Si", 0.25, 0.75, 0.2493], ["Si", 0.5, 0.0, 0.2493], ["Si", 0.75, 0.25, 0.2493], ["Si", 0.5, 0.5, 0.2493], ["Si", 0.75, 0.75, 0.2493], ["Si", 0.125, 0.375, 0.2078], ["Si", 0.375, 0.125, 0.2078], ["Si", 0.125, 0.875, 0.2078], ["Si", 0.375, 0.625, 0.2078], ["Si", 0.625, 0.375, 0.2078], ["Si", 0.875, 0.125, 0.2078], ["Si", 0.625, 0.875, 0.2078], ["Si", 0.875, 0.625, 0.2078], ["Si", 0.0, 0.25, 0.1662], ["Si", 0.25, 0.0, 0.1662], ["Si", 0.0, 0.75, 0.1662], ["Si", 0.25, 0.5, 0.1662], ["Si", 0.5, 0.25, 0.1662], ["Si", 0.75, 0.0, 0.1662], ["Si", 0.5, 0.75, 0.1662], ["Si", 0.75, 0.5, 0.1662], ["Si", 0.125, 0.125, 0.1247], ["Si", 0.375, 0.375, 0.1247], ["Si", 0.125, 0.625, 0.1247], ["Si", 0.375, 0.875, 0.1247], ["Si", 0.625, 0.125, 0.1247], ["Si", 0.875, 0.375, 0.1247], ["Si", 0.625, 0.625, 0.1247], ["Si", 0.875, 0.875, 0.1247], ["Si", 0.0023, 0.9969, 0.0831], ["Si", 0.2517, 0.2513, 0.0824], ["Si", 0.9996, 0.5006, 0.08], ["Si", 0.2514, 0.7505, 0.0819], ["Si", 0.5015, 0.9983, 0.0823], ["Si", 0.7542, 0.2517, 0.0817], ["Si", 0.5043, 0.4966, 0.0841], ["Si", 0.7552, 0.7471, 0.0832], ["Si", 0.1333, 0.3776, 0.0379], ["Si", 0.3763, 0.1248, 0.0408], ["Si", 0.13, 0.8786, 0.0397], ["Si", 0.3839, 0.6239, 0.0436], ["Si", 0.6351, 0.385, 0.0404], ["Si", 0.8827, 0.1248, 0.0411], ["Si", 0.6334, 0.8737, 0.0425], ["Si", 0.8772, 0.6322, 0.0377], ["Si", 0.0519, 0.2025, 0.0014], ["Si", 0.2188, 0.038, 0.9984], ["Si", 0.9866, 0.7815, 0.9952], ["Si", 0.2923, 0.4889, 0.9962], ["Si", 0.4905, 0.2725, 0.0032], ["Si", 0.7754, 0.9794, 0.9996], ["Si", 0.5228, 0.7326, 0.0023], ["Si", 0.7262, 0.535, 0.9931], ["La", 0.7474, 0.5042, 0.4728], ["N", 0.2676, 0.782, 0.5767], ["O", 0.1596, 0.3923, 0.8913], ["O", 0.4272, 0.3212, 0.6857], ["La", 0.8539, 0.1089, 0.6682], ["O", 0.0002, 0.2385, 0.7063], ["O", 0.4467, 0.3474, 0.7966], ["O", 0.5136, 0.1353, 0.8732], ["O", 0.294, 0.593, 0.8696], ["O", 0.8746, 0.8261, 0.7472], ["Si", 0.8528, 0.1312, 0.8354], ["La", 0.346, 0.3534, 0.5047], ["N", 0.105, 0.8245, 0.8775], ["N", 0.2723, 0.6026, 0.7524], ["La", 0.665, 0.6882, 0.8996], ["N", 0.8747, 0.2377, 0.7967], ["La", 0.3691, 0.4376, 0.6261], ["O", 0.2263, 0.1947, 0.4568], ["La", 0.0037, 0.2499, 0.4768], ["O", 0.4322, 0.8179, 0.9747], ["O", 0.3379, 0.9609, 0.6925], ["O", 0.9181, 0.2478, 0.6165], ["O", 0.6292, 0.5042, 0.8625], ["La", 0.6228, 0.3149, 0.9001], ["O", 0.6969, 0.2134, 0.7079], ["La", 0.5135, 0.7606, 0.4742], ["O", 0.1496, 0.3133, 0.8042], ["O", 0.4086, 0.9659, 0.6101], ["O", 0.6821, 0.7505, 0.8242], ["O", 0.5449, 0.2234, 0.9604], ["La", 0.7322, 0.2514, 0.5748], ["O", 0.6067, 0.4017, 0.6139], ["La", 0.1578, 0.6453, 0.8109], ["O", 0.0947, 0.4775, 0.7139], ["Si", 0.979, 0.8476, 0.7111], ["La", 0.786, 0.6056, 0.5895], ["O", 0.6462, 0.0091, 0.5181], ["O", 0.7873, 0.8066, 0.5677], ["N", 0.9215, 0.1375, 0.5296], ["La", 0.0753, 0.7687, 0.628], ["N", 0.7313, 0.7218, 0.465], ["N", 0.1196, 0.6097, 0.4443], ["N", 0.9971, 0.5973, 0.5917], ["La", 0.0209, 0.4798, 0.9493], ["O", 0.5906, 0.8878, 0.6726], ["O", 0.5613, 0.6324, 0.7023], ["La", 0.5422, 0.9333, 0.8314], ["N", 0.9846, 0.0345, 0.8442], ["O", 0.7945, 0.4738, 0.9531], ["N", 0.0879, 0.7381, 0.7053], ["La", 0.4982, 0.0111, 0.9387], ["O", 0.7478, 0.0276, 0.8194], ["La", 0.0573, 0.1314, 0.7716], ["O", 0.7161, 0.0315, 0.9565], ["O", 0.4831, 0.8075, 0.7732], ["La", 0.2935, 0.3692, 0.7442], ["O", 0.468, 0.654, 0.612], ["La", 0.3161, 0.9403, 0.7607], ["La", 0.9048, 0.4167, 0.7417], ["La", 0.546, 0.5532, 0.8011], ["O", 0.0602, 0.8417, 0.5141], ["O", 0.528, 0.5356, 0.4597], ["O", 0.2028, 0.2952, 0.6262], ["O", 0.2507, 0.1524, 0.7418], ["La", 0.6577, 0.7958, 0.7294], ["O", 0.0061, 0.2381, 0.9548], ["La", 0.8669, 0.9274, 0.511], ["N", 0.8193, 0.2068, 0.8797], ["O", 0.4645, 0.9995, 0.4631], ["N", 0.2554, 0.0215, 0.8344], ["N", 0.8981, 0.9015, 0.9823], ["La", 0.6389, 0.2225, 0.7764], ["O", 0.1053, 0.8617, 0.7979], ["La", 0.0879, 0.1679, 0.574], ["Si", 0.57, 0.0964, 0.4875], ["Si", 0.1767, 0.6085, 0.7097], ["O", 0.1506, 0.3267, 0.5253], ["O", 0.0409, 0.9865, 0.7161], ["O", 0.7748, 0.4675, 0.5375], ["Si", 0.123, 0.9427, 0.842], ["O", 0.4001, 0.3819, 0.8949], ["O", 0.8615, 0.8025, 0.8945], ["La", 0.9823, 0.3844, 0.8458], ["N", 0.2587, 0.5401, 0.9487], ["La", 0.9192, 0.0546, 0.9214], ["O", 0.5174, 0.2156, 0.5102], ["O", 0.5191, 0.061, 0.7557], ["La", 0.2914, 0.7672, 0.9215], ["N", 0.2474, 0.5863, 0.6621], ["O", 0.2649, 0.001, 0.9524], ["O", 0.7978, 0.2971, 0.4529], ["La", 0.8731, 0.8333, 0.8189], ["N", 0.3677, 0.3728, 0.4332], ["La", 0.1305, 0.6528, 0.5243], ["O", 0.0218, 0.0412, 0.4528], ["N", 0.6805, 0.1013, 0.622], ["La", 0.6353, 0.4324, 0.6836], ["La", 0.616, 0.9183, 0.5924], ["O", 0.9014, 0.8638, 0.6681], ["O", 0.679, 0.4432, 0.7607], ["La", 0.0296, 0.4312, 0.6424], ["La", 0.2162, 0.9664, 0.482], ["O", 0.2665, 0.0314, 0.5463], ["Si", 0.276, 0.9405, 0.5873], ["N", 0.1499, 0.9824, 0.6163], ["N", 0.5042, 0.8384, 0.8927], ["N", 0.6296, 0.1227, 0.4379], ["Si", 0.9966, 0.7375, 0.9033], ["N", 0.0428, 0.7113, 0.9527], ["O", 0.8733, 0.8832, 0.4275], ["N", 0.2961, 0.7731, 0.4664], ["O", 0.4997, 0.7535, 0.5421], ["N", 0.6204, 0.6385, 0.9759], ["La", 0.3202, 0.2305, 0.8473], ["La", 0.5212, 0.0952, 0.6789], ["Si", 0.3929, 0.6875, 0.5698], ["O", 0.9876, 0.5936, 0.8857], ["O", 0.3827, 0.3709, 0.9919], ["O", 0.8395, 0.4841, 0.674], ["La", 0.402, 0.754, 0.6709], ["La", 0.1904, 0.1124, 0.6736], ["O", 0.9781, 0.5367, 0.7985], ["Si", 0.2853, 0.4744, 0.9013], ["O", 0.3405, 0.5551, 0.5505]]}, "structure_after_r2scan": {"lattice_angstrom": [[10.88, 0.0, 0.0], [0.0, 10.88, 0.0], [0.0, 0.0, 32.728]], "sites_fractional": [["Si", 0.9801, 0.981, 0.4109], ["Si", 0.2709, 0.2636, 0.4161], ["Si", 0.0203, 0.5148, 0.4235], ["Si", 0.2347, 0.7124, 0.4247], ["Si", 0.5175, 0.0285, 0.4143], ["Si", 0.732, 0.2225, 0.4148], ["Si", 0.4673, 0.4818, 0.4173], ["Si", 0.7762, 0.7689, 0.4197], ["Si", 0.1194, 0.3727, 0.3764], ["Si", 0.3731, 0.1257, 0.3722], ["Si", 0.131, 0.8631, 0.3761], ["Si", 0.367, 0.622, 0.3731], ["Si", 0.6212, 0.3745, 0.375], ["Si", 0.8704, 0.1216, 0.3701], ["Si", 0.6218, 0.8689, 0.3772], ["Si", 0.8811, 0.6223, 0.3759], ["Si", 0.9994, 0.2508, 0.3326], ["Si", 0.2478, 0.9948, 0.3333], ["Si", 0.0005, 0.7484, 0.3333], ["Si", 0.2443, 0.4948, 0.3332], ["Si", 0.4999, 0.2511, 0.3322], ["Si", 0.743, 0.9935, 0.3324], ["Si", 0.4968, 0.748, 0.3337], ["Si", 0.7507, 0.5002, 0.3342], ["Si", 0.125, 0.125, 0.2909], ["Si", 0.375, 0.375, 0.2909], ["Si", 0.125, 0.625, 0.2909], ["Si", 0.375, 0.875, 0.2909], ["Si", 0.625, 0.125, 0.2909], ["Si", 0.875, 0.375, 0.2909], ["Si", 0.625, 0.625, 0.2909], ["Si", 0.875, 0.875, 0.2909], ["Si", 0.0, 0.0, 0.2493], ["Si", 0.25, 0.25, 0.2493], ["Si", 0.0, 0.5, 0.2493], ["Si", 0.25, 0.75, 0.2493], ["Si", 0.5, 0.0, 0.2493], ["Si", 0.75, 0.25, 0.2493], ["Si", 0.5, 0.5, 0.2493], ["Si", 0.75, 0.75, 0.2493], ["Si", 0.125, 0.375, 0.2078], ["Si", 0.375, 0.125, 0.2078], ["Si", 0.125, 0.875, 0.2078], ["Si", 0.375, 0.625, 0.2078], ["Si", 0.625, 0.375, 0.2078], ["Si", 0.875, 0.125, 0.2078], ["Si", 0.625, 0.875, 0.2078], ["Si", 0.875, 0.625, 0.2078], ["Si", 0.0, 0.25, 0.1662], ["Si", 0.25, 0.0, 0.1662], ["Si", 0.0, 0.75, 0.1662], ["Si", 0.25, 0.5, 0.1662], ["Si", 0.5, 0.25, 0.1662], ["Si", 0.75, 0.0, 0.1662], ["Si", 0.5, 0.75, 0.1662], ["Si", 0.75, 0.5, 0.1662], ["Si", 0.125, 0.125, 0.1247], ["Si", 0.375, 0.375, 0.1247], ["Si", 0.125, 0.625, 0.1247], ["Si", 0.375, 0.875, 0.1247], ["Si", 0.625, 0.125, 0.1247], ["Si", 0.875, 0.375, 0.1247], ["Si", 0.625, 0.625, 0.1247], ["Si", 0.875, 0.875, 0.1247], ["Si", 0.0003, 0.9975, 0.0837], ["Si", 0.2515, 0.2522, 0.0828], ["Si", 0.0007, 0.4987, 0.0805], ["Si", 0.2505, 0.7499, 0.0828], ["Si", 0.4992, 0.0001, 0.0831], ["Si", 0.7535, 0.2518, 0.082], ["Si", 0.5054, 0.4957, 0.084], ["Si", 0.7535, 0.7474, 0.0839], ["Si", 0.1313, 0.3753, 0.038], ["Si", 0.3752, 0.1256, 0.0415], ["Si", 0.1283, 0.8783, 0.0414], ["Si", 0.3783, 0.6198, 0.045], ["Si", 0.6351, 0.3827, 0.0402], ["Si", 0.8806, 0.1248, 0.042], ["Si", 0.6285, 0.8735, 0.0446], ["Si", 0.8745, 0.6282, 0.0398], ["Si", 0.0476, 0.2003, 0.0008], ["Si", 0.2147, 0.0393, 0.0001], ["Si", 0.9831, 0.7797, 0.9981], ["Si", 0.2879, 0.4857, 0.9966], ["Si", 0.489, 0.2712, 0.0024], ["Si", 0.7704, 0.979, 0.0017], ["Si", 0.5178, 0.7299, 0.0045], ["Si", 0.7245, 0.5339, 0.9933], ["La", 0.7455, 0.4997, 0.4636], ["N", 0.2766, 0.7782, 0.5715], ["O", 0.1393, 0.4002, 0.8921], ["O", 0.4321, 0.3317, 0.6798], ["La", 0.828, 0.143, 0.6705], ["O", 0.9945, 0.2317, 0.7087], ["O", 0.424, 0.3644, 0.7898], ["O", 0.5016, 0.1539, 0.8594], ["O", 0.2817, 0.5934, 0.8705], ["O", 0.8611, 0.8215, 0.7437], ["Si", 0.8347, 0.1185, 0.8336], ["La", 0.3524, 0.3506, 0.5061], ["N", 0.0905, 0.8616, 0.8921], ["N", 0.2472, 0.6643, 0.7504], ["La", 0.6546, 0.683, 0.8985], ["N", 0.8536, 0.234, 0.7973], ["La", 0.3381, 0.4331, 0.6258], ["O", 0.2274, 0.1963, 0.4582], ["La", 0.0068, 0.2521, 0.4805], ["O", 0.4209, 0.8109, 0.9786], ["O", 0.3254, 0.9495, 0.6975], ["O", 0.9164, 0.2582, 0.616], ["O", 0.6238, 0.4994, 0.8634], ["La", 0.605, 0.3095, 0.8957], ["O", 0.6812, 0.2499, 0.7063], ["La", 0.5242, 0.7722, 0.4813], ["O", 0.1216, 0.3412, 0.8063], ["O", 0.4068, 0.957, 0.6117], ["O", 0.668, 0.7432, 0.827], ["O", 0.5369, 0.2194, 0.9592], ["La", 0.7402, 0.2573, 0.5714], ["O", 0.6677, 0.4345, 0.6079], ["La", 0.1398, 0.5941, 0.8097], ["O", 0.0781, 0.4994, 0.7272], ["Si", 0.9742, 0.8542, 0.7122], ["La", 0.7754, 0.5954, 0.5779], ["O", 0.6431, 0.9925, 0.5143], ["O", 0.8161, 0.8253, 0.5762], ["N", 0.9262, 0.1366, 0.531], ["La", 0.0161, 0.8022, 0.6181], ["N", 0.7358, 0.7227, 0.4664], ["N", 0.1299, 0.6106, 0.4414], ["N", 0.9936, 0.594, 0.5876], ["La", 0.0179, 0.4844, 0.9485], ["O", 0.5841, 0.8866, 0.6689], ["O", 0.545, 0.6482, 0.7126], ["La", 0.5277, 0.9389, 0.8345], ["N", 0.9646, 0.0224, 0.8402], ["O", 0.7924, 0.4773, 0.9532], ["N", 0.0578, 0.7368, 0.6915], ["La", 0.4919, 0.9995, 0.9453], ["O", 0.7305, 0.0172, 0.8174], ["La", 0.0557, 0.1487, 0.7758], ["O", 0.7091, 0.0258, 0.9593], ["O", 0.4671, 0.8142, 0.7802], ["La", 0.2856, 0.3764, 0.7335], ["O", 0.4488, 0.6343, 0.6164], ["La", 0.2682, 0.8865, 0.7649], ["La", 0.8859, 0.417, 0.7473], ["La", 0.5413, 0.5711, 0.796], ["O", 0.0597, 0.833, 0.5165], ["O", 0.5261, 0.5447, 0.4582], ["O", 0.1852, 0.2825, 0.6341], ["O", 0.2485, 0.1746, 0.7395], ["La", 0.6354, 0.8412, 0.7339], ["O", 0.0027, 0.2326, 0.9546], ["La", 0.8716, 0.9288, 0.5126], ["N", 0.8068, 0.1941, 0.8789], ["O", 0.4605, 0.0051, 0.4626], ["N", 0.225, 0.0241, 0.8289], ["N", 0.8946, 0.9003, 0.9875], ["La", 0.6238, 0.2297, 0.7746], ["O", 0.0911, 0.8159, 0.8125], ["La", 0.0912, 0.1718, 0.5788], ["Si", 0.5725, 0.0927, 0.4867], ["Si", 0.1531, 0.6239, 0.7102], ["O", 0.1621, 0.3308, 0.5291], ["O", 0.0641, 0.9582, 0.7344], ["O", 0.7864, 0.4556, 0.5259], ["Si", 0.1037, 0.9379, 0.8455], ["O", 0.38, 0.3755, 0.8933], ["O", 0.8486, 0.8043, 0.8975], ["La", 0.9426, 0.3826, 0.851], ["N", 0.2531, 0.5376, 0.9495], ["La", 0.9128, 0.045, 0.919], ["O", 0.5304, 0.2146, 0.5102], ["O", 0.5645, 0.0484, 0.7421], ["La", 0.2795, 0.7663, 0.9224], ["N", 0.2385, 0.5548, 0.6705], ["O", 0.2658, 0.0017, 0.9552], ["O", 0.8077, 0.2906, 0.4503], ["La", 0.8628, 0.8136, 0.8172], ["N", 0.3672, 0.3746, 0.4319], ["La", 0.1283, 0.6366, 0.5309], ["O", 0.0238, 0.041, 0.4535], ["N", 0.6642, 0.1165, 0.6201], ["La", 0.6283, 0.457, 0.6817], ["La", 0.6212, 0.9221, 0.5978], ["O", 0.9181, 0.9311, 0.6723], ["O", 0.6681, 0.4488, 0.7601], ["La", 0.0149, 0.4404, 0.647], ["La", 0.2151, 0.9596, 0.4854], ["O", 0.2755, 0.0316, 0.5467], ["Si", 0.2785, 0.9338, 0.5866], ["N", 0.1494, 0.9761, 0.6137], ["N", 0.491, 0.843, 0.8964], ["N", 0.6305, 0.1206, 0.4364], ["Si", 0.9879, 0.749, 0.9071], ["N", 0.0334, 0.7084, 0.9559], ["O", 0.8745, 0.8833, 0.4259], ["N", 0.3159, 0.7828, 0.4605], ["O", 0.5243, 0.7287, 0.5489], ["N", 0.617, 0.6379, 0.9792], ["La", 0.3088, 0.2401, 0.84], ["La", 0.4984, 0.1004, 0.6774], ["Si", 0.3981, 0.6772, 0.5713], ["O", 0.989, 0.6104, 0.886], ["O", 0.3828, 0.3716, 0.9924], ["O", 0.8371, 0.4808, 0.6807], ["La", 0.3902, 0.7497, 0.6741], ["La", 0.162, 0.0827, 0.6791], ["O", 0.9315, 0.543, 0.8052], ["Si", 0.2707, 0.4734, 0.9013], ["O", 0.3445, 0.5482, 0.5493]]}, "definitions": "The barrier for holes is the channel's valence edge less the insulator's, and that for electrons is the insulator's conduction edge less the channel's. By our own rule, the glass's valence edge passes over one filled level for every 20 anions, which in oxides usually puts it 0.2 to 0.7 eV under the highest, and with nitrogen can put it further. Its conduction edge passes over up to as many empty levels that are spread over fewer than ten atoms.", "notes_on_the_results": {"why_null": "Most of this design's stacks have no gap, so charge can cross their interfaces and pin the line-up. The mean barriers are left null, as are those of each stack with no gap."}, "run_times": ["r²SCAN and HSE06 on the channel's crystal in our DFT code (8 atoms): 26 s on 16 vCPUs (Intel Xeon).", "melt, quench and vibrations of the glass with PET-MAD, 6 runs (98 atoms): 1,778 to 2,466 s each on 4 vCPUs (AMD EPYC).", "r²SCAN relaxation of the glass in our DFT code, 6 runs (98 atoms): 191 to 949 s each on 16 vCPUs (AMD EPYC, Intel Xeon).", "levels of the glass in our DFT code, once with HSE06 and twice with dielectric-dependent PBE0, 6 runs (98 atoms): 305 to 619 s each on 16 vCPUs (AMD EPYC, Intel Xeon).", "melt and quench of the insulator on the channel with PET-MAD, 10 runs (212 atoms): 501 to 1,401 s each on 16 vCPUs (AMD EPYC, Intel Xeon).", "r²SCAN relaxation of the stack in our DFT code, 10 runs (212 atoms): 204 to 372 s each on 16 vCPUs (AMD EPYC, Intel Xeon)."]}